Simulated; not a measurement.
{"formula": "C6H7NO6S2", "space_group": "P-1", "property": "spin–orbit splittings at the band edges", "method": {"name": "r²SCAN with spin–orbit coupling", "program": "dft", "known_error": "In our tests on 11 semiconductors with no atom heavier than tellurium, r²SCAN's split-off energies were typically 5% under the measured ones (in Carrier and Wei, arXiv:cond-mat/0403409), while its gaps are usually too narrow, and its spin splittings have had only one test against measurement (Sakano et al., arXiv:1205.3005)."}, "notes": ["The bands, and so the gap, were made self-consistent with spin–orbit coupling, with no atom moved.", "The crystal has an inversion, which with time reversal keeps every level twofold, so no band's spins are split.", "Coordinates of k are in the reciprocal axes of the conventional cell.", "The remaining notes are on the crystal's structure and ground state.", "In a crystal of molecules, the gap in r²SCAN+rVV10 was typically 35 to 45% narrower than by G₀W₀ in our tests."], "structure": {"cell": {"a": 7.128, "b": 8.116, "c": 8.27, "alpha": 93.73, "beta": 107.46, "gamma": 92.96}, "sites": [["C", "2i", 0.1737, 0.2807, 0.4203], ["C", "2i", 0.199, 0.3234, 0.5906], ["C", "2i", 0.206, 0.3982, 0.3138], ["C", "2i", 0.2556, 0.4884, 0.6512], ["C", "2i", 0.2625, 0.5622, 0.3733], ["C", "2i", 0.2854, 0.6059, 0.5443], ["H", "2i", 0.177, 0.231, 0.6732], ["H", "2i", 0.2915, 0.6523, 0.2912], ["H", "2i", 0.279, 0.5242, 0.7846], ["H", "2i", 0.2895, 0.7775, 0.0224], ["H", "2i", 0.3304, 0.7329, 0.5946], ["H", "2i", 0.4253, -0.0129, 0.1696], ["H", "2i", 0.5105, 0.7707, 0.0363], ["O", "2i", 0.0335, 0.6822, 0.9978], ["O", "2i", 0.1169, 0.928, 0.7678], ["O", "2i", 0.1842, 0.9521, 0.4066], ["O", "2i", 0.3216, 0.3705, 0.037], ["O", "2i", 0.4049, 0.1, 0.2192], ["O", "2i", 0.4216, 0.806, 0.0982], ["N", "2i", 0.2004, 0.1099, 0.149], ["S", "2i", 0.0925, 0.0828, 0.312], ["S", "2i", 0.1684, 0.3134, 0.1036]], "relaxed_in": "r²SCAN+rVV10", "starting_structure": "a measured one from the Crystallography Open Database"}, "values": {"r²SCAN_gap_without_the_coupling_eV": 4.15, "r²SCAN_gap_with_the_coupling_eV": 4.15, "valence_top_at": "near k = (0.31, 0.29, −0.12)", "conduction_bottom_at": "zone-boundary point k = (0.5, −0.5, 0)", "valence_spin_splitting_meV": 0, "valence_spin_splitting_coefficient_α_eV_Å": 0, "conduction_spin_splitting_meV": 0, "conduction_spin_splitting_coefficient_α_eV_Å": 0}, "ground_state": {"method": "r²SCAN+rVV10", "program": "dft", "energy_above_hull_meV_per_atom": 357, "magnetic_order": "none"}, "notes_on_the_results": {"notes": ["Without the coupling, neither edge is a threefold level that lies clear of the other bands, so no split-off energy is given."]}, "run_times": {"this_property": ["r²SCAN single point, 2 runs (44 atoms): 8 s (24 k-points) and 12 s (96 k-points) on 16 vCPUs (AMD EPYC).", "r²SCAN single point with band energies, 3 runs (44 atoms, 24 k-points): from 9 s (bands at 15 k-points) to 21 s (bands at 108 k-points) on 16 vCPUs (AMD EPYC), summing to 45 s.", "r²SCAN+SOC single point with band energies (44 atoms, 24 k-points, with a search for the band edges over many further k-points): 22 s on 16 vCPUs (AMD EPYC).", "Together these used 23 vCPU-minutes."]}}